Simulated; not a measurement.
{"formula": "Y2MgAu3Zn4", "space_group": "P-4m2", "property": "optical response and colour of a metal", "method": {"name": "r²SCAN", "program": "dft", "known_error": "In our tests on 21 metals, its reflectance near 633 nm missed the measured one by 4 percentage points in the median, but by 19 to 28 in copper, TiN and AuAl₂, and in an earlier test by 38 in VN."}, "notes": ["The spectrum is that of independent particles, without local fields or spin–orbit coupling. The free electrons' damping isn't calculated, but taken as 0.1 eV. The transitions between bands are smeared by 0.1 eV, and their lifetimes, which would smooth peaks and dips, are left out.", "A reflectance is a flat surface's at normal incidence, and the colour is that of its mirror reflection in daylight. They and ε are means over polarisations. The film is free-standing and has that mean ε, and the sunlight is AM1.5G. The sphere is far smaller than the wavelength, and a value for a range is a mean over photon energy.", "r²SCAN puts the filled d bands of Au too high, so any transitions from them begin too low, in a true metal by some tenths of an eV.", "The lowest plasmon is taken as the first energy at which ε₁ rises through zero with an ε₂ under 2, or under 5 if that zero is sharp. The strongest peak of energy loss can lie far higher. Over 8 eV ε₁ often grazes zero, so the plasmon can be many eV wide, and another zero could have counted. Its energy hasn't been tested against measurement."], "values": {"unscreened_plasma_energy_of_free_electrons_eV": 5.84, "least_unscreened_plasma_energy_over_polarisations_eV": 4.85, "polarisation_of_plasmon_and_onset": "across c", "lowest_plasmon_eV": 11.58, "interband_onset_eV": null, "reflectance_percent": {"450 nm": 47, "550 nm": 57, "633 nm": 70, "650 nm": 71}, "permittivity_at_633_nm": {"ε1": -11, "ε2": 9.7}, "interband_ε2": {"0.5 eV": 83, "0.75 eV": 42, "1 eV": 29, "1.25 eV": 18, "1.5 eV": 12, "2 eV": 8.8, "3 eV": 8.9, "5 eV": 5.8}, "plasmonic_quality_−ε1/ε2_at_633_nm": 1.1, "colour_CIELAB": {"L*": 81, "a*": 5, "b*": 12, "C*": 13}, "sunlight_absorbed_by_an_opaque_piece_percent": 30, "daylight_through_a_10_nm_film_percent": 42, "width_of_hyperbolic_range_eV": 0.0, "absorption_of_a_small_sphere_in_water_um2_per_um3": {"400 to 700 nm": 26, "700 to 1350 nm": 4.1}, "mean_interband_ε2_from_800_to_2500_nm": 33}, "structure": {"cell": {"a": 3.998, "c": 12.059}, "sites": [["Y", "2g", 0, 0.5, 0.2549], ["Mg", "1a", 0, 0, 0], ["Au", "1b", 0.5, 0.5, 0], ["Au", "2g", 0, 0.5, 0.6436], ["Zn", "1c", 0.5, 0.5, 0.5], ["Zn", "1d", 0, 0, 0.5], ["Zn", "2g", 0, 0.5, 0.8539]], "relaxed_in": "r²SCAN", "starting_structure": "a calculated one from the Alexandria database"}, "ground_state": {"method": "r²SCAN", "program": "dft", "energy_above_hull_meV_per_atom": 58, "magnetic_order": "none"}, "notes_on_the_results": {"notes": ["The free electrons' plasma energy is 5.84 eV (6.3 across c and 4.8 along c). The plasmon is given for light polarised across c, where the crystal conducts best. With the transitions between bands, the lowest plasmon lies at 11.58 eV, where that polarisation's ε₁ rises through zero and ε₂, with the free electrons' part, is 1.3.", "For light polarised across c, the ε₂ of the transitions between bands is already over 1 at 0.3 eV, the lowest energy that is looked at, so no onset is given. A clear window, in which it stays under 1 just above the plasmon, is looked for only where the plasmon lies under 5 eV.", "At 633 nm, depending on the polarisation, it reflects 73% across c and 64% along c, a contrast of 9 points.", "The absorption of a small sphere of it in water has no strong, clear peak between 0.5 and 5 eV, but rises to 77 μm² per μm³ by 5 eV. The sphere's plasmon needs ε₁ near −3.5 and a small ε₂.", "From 2.57 eV to 3.49 eV, ε₁ is negative for one polarisation and positive for another. But to count as hyperbolic it has to be larger in size than ε₂ in both, and no such range is 0.05 eV wide. Within that stretch it comes nearest at 3.20 eV, where ε is −3.1 + 8.4i across c and 2.7 + 11i along c."]}, "run_times": {"this_property": ["r²SCAN single point with independent-particle optics (10 atoms, 324 k-points, 162-point k-mesh for the optics, 139 bands, k·p interpolation between the k-points): 1.8 min on 4 vCPUs (AMD EPYC)."]}}